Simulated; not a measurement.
{"formula": "BaCuF4", "space_group": "Cmc2_1", "property": "phonon spectrum", "method": {"name": "harmonic phonons by finite displacements in r²SCAN", "program": "The DFT code for the forces and phonopy 4.13 for the interpolation, with our own scripts for the force constants and sums", "known_error": "In our tests of r²SCAN on magnetic insulators, mostly with a U, the highest optical frequency at Γ, without any longitudinal shift, was typically 1% from the measured one and at worst 35% (17 crystals), and the entropy, which lacks the spins' part, up to 22% too low (4)."}, "notes": ["The force constants are from frozen waves at 8 distinct wavevectors, on a superlattice that is at least 9 Å across.", "Its magnetic state has less symmetry than its space group, as has any distortion that comes with it, which can split modes, and where it makes two kinds of one named point, the softer is listed.", "The LO–TO splitting is from Born charges and ε∞ found by perturbation theory with PBEsol+U, on the crystal as relaxed in PBEsol+U, with a U of 7 eV on Cu, so the longitudinal modes and the highest frequency are less sure than the rest.", "The optical frequencies at Γ are without the shift of the longitudinal modes.", "On a superlattice under 10 Å across the displacements may be off by 5% or more, since it has few of the long waves on which they rest.", "The sums over the modes are given whether or not the crystal survives to each temperature, and leave out anharmonicity, thermal expansion and the spins' part.", "An instability between the calculated wavevectors could be missed, as could a weak one to a uniform strain.", "The Debye temperature is that of a Debye spectrum with the same mean frequency, and can lie far from the usual one, which rests on the sound waves.", "The dispersion's lines are in the reciprocal axes of the conventional cell, and run from Γ up to the wave that doubles the primitive cell. A point with * is interpolated, which is least sure for the lowest branches, and can make a real mode imaginary. At ζ = 0 the longitudinal modes have their shift for that direction. On a superlattice under 10 Å across, a low mode with * can be off by half or more, as one was in our test of HfVGe. The moments make some equivalent directions unlike. Each line is only one of those, and its indices don't say which.", "Wavevectors q are in the reciprocal axes of the conventional cell. After ≡ comes the shortest equivalent one.", "The remaining notes are on the crystal's structure and ground state.", "r²SCAN can choose the wrong magnetic order, or give one to a crystal that really has none."], "caution": "The crystal's structure or ground state is in some doubt; see the notes after the results.", "values": {"has_imaginary_modes": false, "highest_frequency_cm-1": 568, "optical_frequencies_at_gamma_cm-1": [68, 73, 76, 94, 99, 113, 126, 133, 140, 145, 149, 156, 166, 167, 171, 175, 189, 216, 226, 230, 236, 242, 250, 264, 288, 302, 320, 328, 445, 478, 505, 513, 541], "highest_longitudinal_frequency_at_gamma_cm-1": 568, "frequencies_at_zone_boundary_cm-1": {"q = (1, 0, 0) ≡ (0, 1, 0)": [36, 46, 47, 60, 78, 82, 101, 103, 107, 122, 123, 144, 146, 147, 160, 164, 173, 177, 185, 186, 227, 227, 229, 233, 249, 252, 267, 292, 309, 328, 341, 429, 499, 509, 524, 558], "q = (1/2, 1/2, 1/2)": [51, 51, 78, 78, 96, 96, 105, 105, 121, 121, 143, 143, 155, 155, 161, 161, 197, 197, 204, 204, 226, 226, 236, 236, 253, 253, 272, 272, 306, 306, 422, 422, 477, 477, 535, 535], "q = (1/2, 1/2, 0)": [61, 66, 74, 76, 87, 87, 101, 106, 107, 113, 130, 137, 137, 147, 154, 160, 180, 181, 206, 217, 226, 231, 235, 244, 246, 264, 284, 292, 314, 322, 328, 437, 486, 503, 513, 544], "q = (0, 0, 1/2)": [64, 64, 67, 67, 93, 93, 105, 105, 120, 120, 140, 140, 152, 152, 163, 163, 165, 165, 204, 204, 213, 213, 224, 224, 262, 262, 279, 279, 311, 311, 423, 423, 480, 480, 545, 545], "q = (1, 0, 1/2) ≡ (0, 1, 1/2)": [65, 65, 71, 71, 102, 102, 105, 105, 116, 116, 141, 141, 148, 148, 166, 166, 174, 174, 199, 199, 208, 208, 226, 226, 267, 267, 279, 279, 303, 303, 436, 436, 480, 480, 537, 537]}, "dispersion_cm-1": {"(ζ, 0, 0)": {"ζ = 0": [0, 0, 0, 68, 73, 76, 94, 110, 113, 126, 133, 140, 145, 149, 156, 167, 171, 175, 189, 216, 223, 226, 236, 242, 250, 264, 287, 302, 320, 328, 346, 445, 478, 505, 513, 541], "ζ = 1/2*": [60, 69, 74, 80, 80, 94, 102, 103, 107, 109, 126, 138, 143, 148, 153, 160, 177, 184, 205, 220, 225, 231, 235, 244, 244, 266, 282, 292, 315, 323, 328, 437, 485, 503, 513, 544], "ζ = 1": [36, 46, 47, 60, 78, 82, 101, 103, 107, 122, 123, 144, 146, 147, 160, 164, 173, 177, 185, 186, 227, 227, 229, 233, 249, 252, 267, 292, 309, 328, 341, 429, 499, 509, 524, 558]}, "(0, ζ, 0)": {"ζ = 0": [0, 0, 0, 73, 76, 78, 94, 99, 126, 133, 138, 145, 145, 149, 156, 166, 169, 171, 175, 196, 216, 226, 230, 240, 242, 264, 276, 288, 302, 320, 340, 446, 501, 505, 513, 568], "ζ = 1/2*": [21, 24, 48, 65, 69, 83, 92, 101, 124, 126, 131, 144, 144, 149, 159, 164, 172, 177, 178, 191, 220, 229, 230, 233, 247, 259, 272, 290, 305, 324, 340, 438, 499, 507, 519, 563], "ζ = 1": [36, 46, 47, 60, 78, 82, 101, 103, 107, 122, 123, 144, 146, 147, 160, 164, 173, 177, 185, 186, 227, 227, 229, 233, 249, 252, 267, 292, 309, 328, 341, 429, 499, 509, 524, 558]}, "(0, 0, ζ)": {"ζ = 0": [0, 0, 0, 68, 73, 82, 96, 99, 113, 126, 140, 145, 145, 156, 166, 167, 168, 175, 187, 189, 216, 230, 230, 236, 250, 260, 264, 288, 307, 328, 340, 445, 478, 510, 541, 558], "ζ = 1/4*": [32, 37, 65, 75, 79, 85, 102, 104, 113, 116, 144, 146, 150, 156, 158, 165, 167, 171, 194, 195, 220, 220, 223, 228, 260, 263, 270, 286, 309, 319, 369, 446, 476, 500, 539, 555], "ζ = 1/2": [64, 64, 67, 67, 93, 93, 105, 105, 120, 120, 140, 140, 152, 152, 163, 163, 165, 165, 204, 204, 213, 213, 224, 224, 262, 262, 279, 279, 311, 311, 423, 423, 480, 480, 545, 545]}}, "density_of_states": {"bin_width_cm-1": 40, "percent_of_modes": [1, 11, 14, 15, 10, 14, 10, 7, 2, 1, 3, 2, 5, 5, 0]}, "mean_frequency_cm-1": 222, "mean_frequency_by_element_cm-1": {"Ba": 94, "Cu": 221, "F": 254}, "debye_temperature_of_the_mean_frequency_K": 426, "widest_gap_cm-1": 28, "branch_groups": [{"branches": 32, "range_cm-1": [0, 446], "kinetic_energy_percent": {"F": 65, "Ba": 19, "Cu": 16}}, {"branches": 4, "range_cm-1": [474, 568], "kinetic_energy_percent": {"F": 81, "Cu": 19}}], "zero_point_energy_meV_per_atom": 41.3, "vibrational_free_energy_meV_per_atom": {"50 K": 41, "100 K": 38, "200 K": 22, "298 K": -4, "600 K": -125, "1000 K": -342}, "vibrational_entropy_J_per_K_mol_atoms": {"50 K": 3.0, "100 K": 9.5, "200 K": 21.0, "298 K": 29.4, "600 K": 45.8, "1000 K": 58.3}, "isochoric_heat_capacity_J_per_K_mol_atoms": {"50 K": 5.9, "100 K": 13.1, "200 K": 19.8, "298 K": 22.2, "600 K": 24.2, "1000 K": 24.7}, "isochoric_specific_heat_at_298_K_J_per_g_K": 0.481, "mean_on_site_force_constant_N_per_m": {"Ba": 88, "Cu": 258, "F": 91}, "rms_displacement_along_one_axis_at_298_K_Å": {"Ba": 0.101, "Cu": 0.091, "F": 0.123}, "rms_displacement_along_one_axis_at_0_K_Å": {"Ba": 0.04, "Cu": 0.042, "F": 0.068}, "rms_displacement_by_axis_at_298_K_Å": {"Ba": {"a": 0.092, "b": 0.106, "c": 0.105}, "Cu": {"a": 0.102, "b": 0.087, "c": 0.084}, "F": {"a": 0.127, "b": 0.124, "c": 0.119}}}, "structure": {"cell": {"a": 4.536, "b": 13.861, "c": 5.481}, "sites": [["Ba", "4a", 0, 0.1339, 0], ["Cu", "4a", 0, 0.4057, 0.0227], ["F", "4a", 0, 0.0717, 0.5181], ["F", "4a", 0, 0.3009, 0.2407], ["F", "4a", 0, 0.3238, 0.7494], ["F", "4a", 0, 0.4817, 0.3193]], "relaxed_in": "r²SCAN", "starting_structure": "a measured one from the Crystallography Open Database"}, "ground_state": {"method": "r²SCAN", "program": "dft", "energy_above_hull_meV_per_atom": 0, "magnetic_order": "antiferromagnetic"}, "notes_on_the_results": {"notes": ["The zone's boundary is listed only where a wave doubles the cell. The softest mode there has 37% of its kinetic energy on Ba, 32% on F and 31% on Cu, and moves the atoms mostly along c. F moves furthest.", "The forces are those of its calculated antiferromagnetic order at 0 K.", "The remaining notes are on the crystal's structure and ground state.", "Learned potentials relaxed some other structures of this formula and put them higher, and DFT didn't calculate them, so one may still be lower.", "Without a U, the gap in r²SCAN of a compound with moments on an open d shell can be several times too narrow."]}, "run_times": {"this_property": ["r²SCAN single point, 163 runs (spin-polarised): from 22 s (24 atoms, 96 k-points) to 85 s (48 atoms, 48 k-points) on 16 vCPUs (AMD EPYC), summing to 2.2 h.", "PBEsol+U single point, 4 runs (24 atoms, spin-polarised): from 12 s (18 k-points, light settings) to 21 s (36 k-points) on 4 vCPUs, summing to 67 s.", "PBEsol+U single point (24 atoms, 120 k-points, spin-polarised): 20 s on 16 vCPUs (AMD EPYC).", "PBEsol+U search for the lowest filling of the orbitals, 2 runs (24 atoms, 8 k-points, spin-polarised, light settings): 11 to 38 s each on 4 vCPUs.", "PBEsol+U relaxation (24 atoms, 36 k-points, spin-polarised, 6 steps): 21 s on 16 vCPUs (AMD EPYC).", "PBEsol+U single point with band energies, 3 runs (24 atoms, 120 k-points, spin-polarised): from 31 s (bands at 15 k-points) to 57 s (bands at 67 k-points) on 16 vCPUs (AMD EPYC), summing to 2.4 min.", "PBEsol+U DFPT permittivity and Born charges with their ground state (24 atoms, 50 k-points, 72-point k-mesh for the field's response in a reduced basis, spin-polarised): 4.8 min on 16 vCPUs (AMD EPYC).", "phonopy, phonon spectrum and thermal properties from given force constants (12 atoms): 6 s on 4 vCPUs (Intel Xeon).", "phonopy, phonon density of states from given force constants (12 atoms): 3 s on 4 vCPUs (Intel Xeon).", "phonopy, phonon dispersion from given force constants (12 atoms): 2 s on 4 vCPUs (Intel Xeon).", "Together these used 37 vCPU-hours."]}}